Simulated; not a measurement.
{"formula": "Tl2Ba2S3", "space_group": "C2/m", "property": "relaxed structure and formation energy", "method": {"name": "r²SCAN+rVV10", "program": "our DFT code"}, "notes": ["A learned potential took the relaxation's first steps, and DFT finished it. No distortion of lower symmetry was looked for, except any that an order of spins or orbitals brings, so the crystal may be unstable against one.", "The values with spin–orbit coupling rest on a further run, with no atom moved. All the others leave it out. In our tests on six compounds, our DFT code and VASP differed by 0.01 eV per atom on average in the coupling's effect on the formation energy.", "The hull is built from a list of measured and predicted phases of these elements, in the same method. Most of those were relaxed by a learned potential and then loosely by DFT, which in a few left the potential's cell as it was.", "Without spin–orbit coupling, which lowers free atoms of Tl, Pb, Bi and Po, the cohesive energy is too high.", "A label such as S1 counts that element's sites, in the structure's order.", "The formation energy is relative to hcp Tl, bcc Ba and orthorhombic S₈.", "Our list of phases has no other structure of this formula, so none was compared.", "The gap in r²SCAN+rVV10 is typically 20 to 30% too narrow, by our tests."], "structure": {"cell": {"a": 15.033, "b": 4.463, "c": 6.356, "beta": 94.03}, "sites": [["Tl", "4i", 0.0997, 0, 0.6339], ["Ba", "4i", 0.3579, 0, 0.8096], ["S", "2a", 0, 0, 0], ["S", "4i", 0.2878, 0, 0.2547]], "relaxed_in": "r²SCAN+rVV10", "before_relaxation": {"source": "a calculated one from the Alexandria database", "space_group": "C2/m", "cell": {"a": 15.25, "b": 4.514, "c": 6.593, "beta": 94.3}, "sites": [["Tl", "4i", 0.1001, 0, 0.6361], ["Ba", "4i", 0.3572, 0, 0.8255], ["S", "2a", 0, 0, 0], ["S", "4i", 0.2863, 0, 0.2531]]}}, "values": {"formation_energy_eV_per_atom": -1.503, "energy_above_hull_meV_per_atom": 75, "cohesive_energy_eV_per_atom": 4.13, "band_gap_eV": 1.58, "gap_is_direct": false, "least_direct_gap_eV": 1.84, "density_g_per_cm3": 6.09, "volume_Å3_per_atom": 30.38, "magnetic_order": "none", "formation_energy_with_spin_orbit_eV_per_atom": -1.481, "band_gap_with_spin_orbit_eV": 1.49, "least_direct_gap_with_spin_orbit_eV": 1.69, "dimensions_of_bonding": 3, "is_polar": false, "nearest_neighbours_Å": {"Tl–S": 2.85, "Ba–S": 3.09}, "neighbours": {"Tl": "3 S (1 at 2.85 and 2 at 2.86 Å), 1 Tl at 3.34 Å and 2 Ba at 3.69 Å", "Ba": "6 S at 3.09 to 3.61 Å and 2 Tl at 3.69 Å", "S1": "2 Tl at 2.85 Å (180° apart) and 4 Ba at 3.26 Å", "S2": "2 Tl at 2.86 Å and 4 Ba (1 at 3.09, 2 at 3.13 and 1 at 3.61 Å)"}, "lowest_mixture_of_other_formulas": [{"formula": "BaS", "space_group": "Fm-3m", "share_of_atoms": 0.571, "formation_energy_eV_per_atom": -2.448, "structure_is_from": "the Materials Project"}, {"formula": "Tl2S", "space_group": "P3", "share_of_atoms": 0.429, "formation_energy_eV_per_atom": -0.418, "structure_is_from": "the Materials Project"}], "energy_above_that_mixture_meV_per_atom": 75}, "notes_on_the_results": {"notes": ["Through its 3 S, Tl shares edges with 3 Ba, and corners with 3 Tl (Tl–S–Tl 103 to 180°) and 6 Ba. Through its 6 S, Ba shares edges with 3 Tl and 7 Ba, and corners with 6 Tl and 4 Ba (Ba–S–Ba 143 to 180°).", "No moments survive from a start with parallel spins.", "The band gap is indirect, from Γ to the zone-boundary point k = (1, 0, 0). The least direct gap lies at Γ. Here k is in the reciprocal axes of the conventional cell."], "on_the_method": {"known_error": "On compounds with a large volume per atom in our tests, it missed measured formation enthalpies by 0.06 eV per atom and volumes by 1.7% on average. Its competing phases and elements may have used any of our builds. Put on one zero, their energies agreed within 0.13 meV per atom in nine of ten, but about one magnetic run in fifty ended in another state."}}, "run_times": {"relaxation_and_ground_state": ["The learned potential PET-MAD, first guess at the structure, which DFT may not use (7 atoms): 11 s on 4 vCPUs (AMD EPYC).", "Our DFT code, r²SCAN+rVV10 single point, 3 runs (7 atoms): from 5 s (36 k-points) to 11 s (200 k-points) on 4 vCPUs (AMD EPYC), summing to 25 s.", "Our DFT code, r²SCAN+rVV10 relaxation (7 atoms, 50 k-points, 6 steps): 7 s on 4 vCPUs (AMD EPYC).", "Our DFT code, r²SCAN+rVV10 single point with band energies, 2 runs (7 atoms, 50 k-points): 6 s (bands at 10 k-points) and 12 s (bands at 88 k-points) on 4 vCPUs (AMD EPYC).", "Our DFT code, r²SCAN+rVV10+SOC single point with band energies (7 atoms, 36 k-points, bands at 11 k-points): 7 s on 16 vCPUs (Intel Xeon).", "Together these used 5.9 vCPU-minutes."]}}